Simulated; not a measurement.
{"formula": "CaCN2", "space_group": "Pnma", "property": "electric field gradients and quadrupole couplings", "method": {"name": "r²SCAN", "program": "dft", "known_error": "In our tests on 74 crystals, 83 quadrupole couplings of various elements lay typically 10% from the measured ones, and within 25% four times in five, though small ones can be far off."}, "notes": ["The gradients are for atoms at rest. Vzz is the tensor's principal value of largest size. A coupling is the size of eQVzz/h, for the isotope's tabulated quadrupole moment Q (Stone, IAEA, INDC(NDS)-0833, 2021). A site's number counts its element's sites in the structure's order.", "The remaining notes are on the crystal's structure and ground state.", "The gap in r²SCAN is typically 20 to 30% too narrow, by our tests."], "caution": "Some of these results are doubtful; see the notes after them.", "structure": {"cell": {"a": 11.816, "b": 3.678, "c": 5.167}, "sites": [["Ca", "4c", 0.1303, 0.25, 0.0939], ["C", "4c", 0.3782, 0.25, 0.0964], ["N", "4c", 0.3236, 0.25, 0.8936], ["N", "4c", 0.4288, 0.25, 0.3036]], "relaxed_in": "r²SCAN", "starting_structure": "a calculated one from the Alexandria database"}, "values": {"sites": {"Ca": {"Vzz_1e21_V_per_m2": -1.11, "asymmetry": 0.98, "isotope": "43Ca", "quadrupole_coupling_size_MHz": 1.09, "highest_NQR_line_MHz": 0.21}, "C": {"Vzz_1e21_V_per_m2": -4.23, "asymmetry": 0.01}, "N1": {"Vzz_1e21_V_per_m2": 1.47, "asymmetry": 0.04, "Vzz_axis": "towards a neighbouring C", "isotope": "14N", "quadrupole_coupling_size_MHz": 0.727, "highest_NQR_line_MHz": 0.553}, "N2": {"Vzz_1e21_V_per_m2": 1.37, "asymmetry": 0.18, "Vzz_axis": "towards a neighbouring C", "isotope": "14N", "quadrupole_coupling_size_MHz": 0.677, "highest_NQR_line_MHz": 0.538}}}, "ground_state": {"method": "r²SCAN", "program": "dft", "energy_above_hull_meV_per_atom": 9, "magnetic_order": "none"}, "notes_on_the_results": {"notes": ["By Löwdin's projections, N1's p orbital along the axis of Vzz holds 1.34 electrons, and the two across it 1.41 each on average; N2's p orbital along the axis of Vzz holds 1.34 electrons, and the two across it 1.41 each on average. These counts move charge from anions to cations, so they compare only between sites with like neighbours, and to about 0.03 electron. In our tests an imbalance of under 0.2 electron followed the gradient poorly.", "Where the asymmetry is near 1, Vzz's sign and axis say little.", "The remaining notes are on the crystal's structure and ground state.", "The crystal lies 9 meV per atom above another structure of this formula, a measured one (COD 1539973) in space group R-3m."]}, "run_times": {"this_property": ["r²SCAN single point with electric field gradients (16 atoms, 180 k-points): 11 s on 4 vCPUs (AMD EPYC).", "r²SCAN single point (16 atoms, 180 k-points): 17 s on 4 vCPUs (AMD EPYC).", "Together these used 1.9 vCPU-minutes."]}}